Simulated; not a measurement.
{"formula": "AcScPd2Ga2", "space_group": "P-3m1", "property": "plasma frequency and Fermi velocity", "method": {"name": "r²SCAN", "program": "The DFT code and BoltzTraP2 26.3.1", "known_error": "In our tests on 28 metals, its plasma frequencies missed the measured ones by 13% in the median and were mostly too high, most of all in the magnets Fe and FeSn, at 1.7 and 2.6 times the measured."}, "notes": ["BoltzTraP2 interpolated the bands from 523 irreducible k-points. The sums over the Fermi surface are at 300 K, without spin–orbit coupling. The plasma frequency is Drude's, unscreened. All electrons are taken to have one mean free path λ, which isn't calculated. Correlations that make electrons heavier are left out."], "values": {"plasma_frequency_eV": 3.74, "rms_fermi_velocity_1e5_m_per_s": 4.03, "resistivity_times_mean_free_path_1e-16_ohm_m2": 16.2, "lowest_plasma_frequency_eV": 3.32, "highest_plasma_frequency_eV": 3.93, "resistivity_times_mean_free_path_along_best_axis_1e-16_ohm_m2": 15.8, "resistivity_times_mean_free_path_along_worst_axis_1e-16_ohm_m2": 17.1}, "structure": {"cell": {"a": 4.485, "c": 7.218}, "sites": [["Ac", "1a", 0, 0, 0], ["Sc", "1b", 0, 0, 0.5], ["Pd", "2d", "1/3", "2/3", 0.3088], ["Ga", "2d", "1/3", "2/3", 0.6869]], "relaxed_in": "r²SCAN", "starting_structure": "a calculated one from the Alexandria database"}, "ground_state": {"method": "r²SCAN", "program": "dft", "energy_above_hull_meV_per_atom": 0, "magnetic_order": "none"}, "notes_on_the_results": {"notes": ["The plasma frequency is 3.93 eV in the ab plane and 3.32 along c, with a root mean square of 3.74. On their own k-mesh, these sums have 0.69 states per eV and atom at the Fermi level.", "The resistivity times λ is 15.8 × 10⁻¹⁶ Ω m² in the ab plane and 17.1 along c, with a harmonic mean of 16.2."]}, "run_times": {"this_property": ["r²SCAN single point with band energies, 2 runs (6 atoms, 450 k-points): 37 s (bands at 82 k-points) and 51 s (bands at 211 k-points) on 4 vCPUs (Intel Xeon).", "r²SCAN single point with band energies, 3 runs (6 atoms, 450 k-points): from 14 s to 18 s (both of those: bands at 320 k-points) on 16 vCPUs (Intel Xeon), summing to 50 s.", "BoltzTraP2, band interpolation and Boltzmann transport, 3 runs (6 atoms, 5 bands): from 6 s (82 irreducible k-points) to 8 s (211 irreducible k-points) on 4 vCPUs (AMD EPYC), summing to 21 s.", "Together these used 21 vCPU-minutes."]}}